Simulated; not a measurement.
{"material": "I4₁/amd Sn(110) on I4/mcm CuAl₂(110)", "family": "joints between two conductors", "design": {"substrate": "CuAl2", "film": "Sn", "fit": 1}, "method": "One abrupt interface between two stoichiometric slabs in vacuum, at 0 K, with the film strained to the substrate. Indices are on the axes of each space group's standard setting. Each crystal was relaxed beforehand in r²SCAN+rVV10 in VASP. The learned potential PET-MAD ranked its faces and endings, and with D3 chose the arrangement, and but for magnetic metals and some other magnets set the film's thinning and inner displacements and each slab's far face, which DFT holds as they are. r²SCAN+rVV10 in our DFT code (PAW, 480 eV, dipole correction) relaxed up to 6 Å on each side of the interface, and the same atoms of each slab alone, for up to three pairs of endings. The values are those of the pair with the highest work of separation less the cost of its two cuts, which is the potential's less what the bare slabs gain in DFT.", "check_against_measurements": {"summary": "The works were compared with published values for 30 pairs. The 6 pairs of solid elements, whose values rest on estimated surface energies, were 0.27 J/m² off (root mean square), but the 24 of a metal on a carbide, nitride or boride, mostly measured as liquid drops and then raised by 28% (the median by which the solid metals' calculated surface energies exceed their liquids' measured surface tensions), were 1.3 J/m² too high on average, and their differences hardly beat predicting none (1.15 against 1.26 J/m²). The work functions of 41 faces, nearly all of elements, were 0.31 eV off, and 0.11 eV too low on average. Works between other compounds, and the distance, are unchecked. About a fifth of the library was added after this comparison: most of its magnets, ordered alloys and semimetals, every crystal of over 24 atoms, and those with Pr, Nd or a noble gas.", "properties": {"work of separation": {"bar": "missed, with an error in a change of 1.18 J/m², against a bar of 0.45 and 1.44 for predicting no change", "least_change_taken_as_resolved": "1.45 J/m²"}, "contact potential": {"bar": "missed, with an error in a change of 0.41 eV, against a bar of 0.30 and 0.82 for predicting no change", "least_change_taken_as_resolved": "0.45 eV"}}}, "warnings": ["Nothing tests how far the two crystals would react in time, or whether this interface could be grown. Other faces, endings or oxygen contents can give very different values."], "caution": "Some of these results are doubtful; see the notes after them.", "substrate": {"formula": "CuAl2", "space_group": "I4/mcm", "lattice_lengths_A": [5.99, 5.99, 4.791], "face": "(110)", "cells_in_the_ending": 1, "outer_planes_before_relaxing": "Al, Cu₂ at 0.8 Å, Al at 1.5 Å, Al₂ at 2.9 Å", "on_the_relaxed_bare_face": "each element's outermost atom lies at a depth of 0.0 Å for Al and 0.5 Å for Cu", "bare_work_function_eV": 4.46}, "film": {"formula": "Sn", "space_group": "I4_1/amd", "lattice_lengths_A": [5.836, 5.836, 3.185], "face": "(110)", "cells_in_the_ending": 1, "outer_planes_before_relaxing": "Sn, Sn at 2.1 Å", "note": "The lattice lengths are the unstrained crystal's, and the bare levels the strained film's.", "bare_work_function_eV": 4.52}, "fit": "6 cells of Sn(110) on 4 of CuAl₂(110), with [1-10] along [1-13], in 81.2 Å² and 108 atoms; the film is strained by +2.4% and +0.5% in the plane and −0.8% along its normal", "values": {"work_of_separation_J_per_m2": 1.67, "shortest_distance_across_A": 2.61, "contact_potential_eV": 0.06}, "standard_errors": {"work_of_separation_J_per_m2": 0.02, "contact_potential_eV": 0.03, "shortest_distance_across_A": 0.07}, "definitions": {"work_of_separation_J_per_m2": "The energy to part the interface into two relaxed slabs, with the film still strained.", "shortest_distance_across_A": "The shortest distance between an atom of the substrate and one of the film.", "contact_potential_eV": "The film's work function less the substrate's, on the bare faces that join.", "standard_errors": "Rough allowances for tied endings, a field in a slab, charge in r²SCAN's bands or a semimetal's gap on the k-mesh. They aren't statistical, and leave out the method's own error."}, "search": ["the learned potential PET-MAD, with D3's dispersion, relaxed 32 placings of 2 pairs of endings, and has a work of separation of 1.64 J/m² for this one", "CuAl₂ ends, before relaxing and in one cell of its face, in Al, Cu₂ at 0.8 Å, Al at 1.5 Å, Al₂ at 2.9 Å", "Sn ends, before relaxing and in one cell of its face, in Sn, Sn at 2.1 Å"], "other_endings": ["in the same DFT with CuAl₂ ending in Al₂, Al at 1.3 Å, Cu₂ at 2.1 Å, Al at 2.9 Å, which ranks 0.04 J/m² behind: contact potential +0.00 eV and work of separation 1.64 J/m², with a bare work function of 4.52 eV for CuAl₂ and Sn–Al nearest across (its joined cell's furthest atom, of Sn, moved 0.65 Å)", "another pair of endings ties with the first, in this ranking or in the potential's alone, so its values could have come first"], "bonding": "shortest distance across 2.61 Å (Sn–Cu, the film's atom first); contacts within 1.17 times their covalent radii and 0.7 Å of both atoms' shortest: Sn–Cu 13.6 per nm² at 2.61–3.07 Å, Sn–Al 9.9 per nm² at 2.87–3.04 Å", "structure": {"cell_A": [[7.187, 4.236, 0.0], [-4.791, 8.471, 0.0], [0.0, 0.0, 38.4]], "symbols": "Al Al Al Cu Cu Al Al Al Al Cu Cu Al Al Al Al Cu Cu Al Al Al Al Cu Cu Al Al Al Al Cu Cu Al Al Al Al Cu Cu Al Al Al Al Cu Cu Al Al Al Al Cu Cu Al Al Al Al Cu Cu Al Al Al Al Cu Cu Al Al Al Al Cu Cu Al Al Al Al Cu Cu Al Sn Sn Sn Sn Sn Sn Sn Sn Sn Sn Sn Sn Sn Sn Sn Sn Sn Sn Sn Sn Sn Sn Sn Sn Sn Sn Sn Sn Sn Sn Sn Sn Sn Sn Sn Sn", "substrate_atoms": 72, "positions_from_the_learned_potential_A": [[2.39, 7.73, 7.67], [2.39, 4.98, 7.68], [-0.0, 6.36, 8.92], [3.59, 8.48, 9.81], [1.19, 8.48, 9.81], [2.39, 6.36, 10.51], [-0.0, 7.7, 11.91], [-0.0, 5.02, 11.91], [2.4, 6.35, 13.23], [1.2, 8.47, 14.01], [3.59, 8.47, 14.02], [-0.0, 6.36, 14.69], [2.39, 7.73, 16.13], [2.41, 5.02, 16.09], [0.0, 6.34, 17.34], [1.2, 4.22, 18.11], [-1.2, 4.22, 18.26], [2.38, 6.33, 18.78], [-2.4, 7.73, 7.67], [-2.4, 4.98, 7.68], [2.39, 10.59, 8.92], [-1.2, 8.48, 9.81], [-3.6, 8.48, 9.81], [-2.4, 6.36, 10.51], [2.39, 11.94, 11.91], [2.39, 9.25, 11.91], [-2.4, 6.35, 13.23], [-3.59, 8.47, 14.01], [-1.2, 8.47, 14.02], [2.39, 10.59, 14.7], [-2.39, 7.72, 16.14], [-2.4, 5.0, 16.12], [2.4, 10.61, 17.36], [3.58, 8.48, 18.24], [1.2, 8.47, 18.3], [-2.38, 6.34, 18.75], [4.79, 3.5, 7.67], [-0.01, 9.22, 7.68], [2.39, 2.12, 8.92], [5.98, 4.24, 9.81], [3.59, 4.24, 9.81], [-0.01, 10.59, 10.51], [2.39, 3.47, 11.91], [-2.4, 9.25, 11.91], [-0.0, 10.59, 13.23], [3.59, 4.23, 14.01], [5.99, 4.24, 14.0], [2.39, 2.12, 14.71], [4.79, 3.46, 16.11], [-0.0, 9.23, 16.14], [2.4, 2.11, 17.39], [-1.18, 8.47, 18.28], [-3.58, 8.49, 18.32], [0.0, 10.61, 18.79], [-0.0, 3.5, 7.67], [-0.01, 0.75, 7.68], [4.79, 6.36, 8.92], [1.19, 4.24, 9.81], [-1.2, 4.24, 9.81], [-0.01, 2.12, 10.51], [4.79, 7.7, 11.91], [4.79, 5.02, 11.91], [-0.0, 2.12, 13.23], [-1.2, 4.24, 14.01], [1.2, 4.23, 14.0], [4.79, 6.35, 14.71], [-0.02, 3.45, 16.09], [0.02, 0.75, 16.12], [4.78, 6.35, 17.39], [5.99, 4.24, 18.18], [3.59, 4.23, 18.26], [-0.0, 2.12, 18.79], [2.06, 7.73, 30.73], [4.25, 8.09, 28.75], [2.85, 6.32, 26.67], [3.52, 9.21, 24.62], [1.88, 7.88, 22.54], [4.42, 7.5, 20.55], [-2.34, 7.03, 30.73], [-0.14, 7.38, 28.75], [-1.54, 5.62, 26.67], [-0.88, 8.41, 24.61], [-2.6, 7.11, 22.5], [-0.08, 6.95, 20.41], [0.46, 10.56, 30.73], [2.66, 10.91, 28.75], [1.25, 9.15, 26.67], [1.93, 11.92, 24.62], [0.08, 10.58, 22.61], [2.46, 10.18, 20.38], [0.86, 1.38, 30.73], [-1.74, 10.2, 28.75], [-3.14, 8.44, 26.67], [2.34, 2.78, 24.6], [0.42, 1.4, 22.7], [-2.14, 9.6, 20.56], [3.65, 4.91, 30.73], [5.85, 5.26, 28.75], [4.45, 3.5, 26.67], [5.14, 6.41, 24.61], [3.27, 5.02, 22.7], [5.55, 4.65, 20.71], [-0.74, 4.2, 30.73], [1.46, 4.56, 28.75], [0.06, 2.79, 26.67], [0.74, 5.71, 24.63], [-1.01, 4.37, 22.64], [1.34, 4.03, 20.69]], "relaxed_positions_A": [[2.39, 7.73, 7.67], [2.39, 4.98, 7.68], [-0.0, 6.36, 8.92], [3.59, 8.48, 9.81], [1.19, 8.48, 9.81], [2.39, 6.36, 10.51], [-0.0, 7.7, 11.91], [-0.0, 5.02, 11.91], [2.4, 6.35, 13.23], [1.2, 8.48, 14.02], [3.59, 8.48, 14.03], [0.0, 6.36, 14.72], [2.39, 7.73, 16.17], [2.42, 5.02, 16.13], [0.02, 6.35, 17.38], [1.21, 4.23, 18.16], [-1.19, 4.23, 18.3], [2.4, 6.33, 18.86], [-2.4, 7.73, 7.67], [-2.4, 4.98, 7.68], [2.39, 10.59, 8.92], [-1.2, 8.48, 9.81], [-3.6, 8.48, 9.81], [-2.4, 6.36, 10.51], [2.39, 11.94, 11.91], [2.39, 9.25, 11.91], [-2.4, 6.35, 13.23], [-3.59, 8.47, 14.02], [-1.2, 8.48, 14.03], [2.39, 10.59, 14.75], [-2.38, 7.74, 16.17], [-2.38, 5.01, 16.15], [2.39, 10.62, 17.41], [3.59, 8.49, 18.26], [1.21, 8.49, 18.36], [-2.36, 6.36, 18.8], [4.79, 3.5, 7.67], [-0.01, 9.22, 7.68], [2.39, 2.12, 8.92], [5.98, 4.24, 9.81], [3.59, 4.24, 9.81], [-0.01, 10.59, 10.51], [2.39, 3.47, 11.91], [-2.4, 9.25, 11.91], [0.0, 10.59, 13.23], [3.6, 4.24, 14.02], [5.99, 4.24, 14.03], [2.4, 2.12, 14.74], [4.79, 3.47, 16.15], [0.02, 9.23, 16.17], [2.41, 2.13, 17.43], [-1.18, 8.49, 18.31], [-3.58, 8.49, 18.36], [0.0, 10.62, 18.91], [-0.0, 3.5, 7.67], [-0.01, 0.75, 7.68], [4.79, 6.36, 8.92], [1.19, 4.24, 9.81], [-1.2, 4.24, 9.81], [-0.01, 2.12, 10.51], [4.79, 7.7, 11.91], [4.79, 5.02, 11.91], [0.0, 2.12, 13.23], [-1.2, 4.24, 14.02], [1.2, 4.24, 14.02], [4.79, 6.36, 14.75], [-0.01, 3.46, 16.13], [0.03, 0.76, 16.16], [4.8, 6.35, 17.44], [6.01, 4.25, 18.24], [3.61, 4.24, 18.31], [0.0, 2.13, 18.9], [2.04, 7.6, 30.8], [4.24, 7.95, 28.83], [2.84, 6.19, 26.74], [3.47, 9.21, 24.71], [1.92, 7.82, 22.64], [4.47, 7.51, 20.57], [-2.35, 6.89, 30.8], [-0.15, 7.25, 28.83], [-1.55, 5.48, 26.74], [-0.92, 8.41, 24.72], [-2.57, 7.07, 22.61], [-0.05, 6.96, 20.43], [0.45, 10.42, 30.8], [2.64, 10.78, 28.83], [1.24, 9.01, 26.74], [1.89, 11.89, 24.71], [0.08, 10.48, 22.67], [2.48, 10.14, 20.41], [0.85, 1.24, 30.8], [-1.75, 10.07, 28.83], [-3.15, 8.31, 26.74], [2.32, 2.73, 24.67], [0.36, 1.3, 22.79], [-2.24, 9.58, 20.6], [3.64, 4.77, 30.8], [5.84, 5.13, 28.83], [4.44, 3.36, 26.74], [5.11, 6.37, 24.68], [3.22, 4.96, 22.84], [5.4, 4.66, 20.76], [-0.75, 4.07, 30.8], [1.45, 4.42, 28.83], [0.04, 2.66, 26.74], [0.68, 5.72, 24.7], [-1.03, 4.3, 22.76], [1.32, 4.02, 20.76]], "largest_force_eV_per_A": 0.029}, "notes_on_the_results": {"warnings": ["In the joined cell, through much of the slab of Sn, some distances between neighbours have changed by about 0.3 Å beyond any strain, so it may no longer have the structure that is named."]}, "run_times": ["structure search with the learned potential PET-MAD and D3 (108 atoms): 98 s on 16 vCPUs (AMD EPYC).", "r²SCAN+rVV10 relaxation of a slab in our DFT code, 5 runs (36 to 108 atoms): 36 to 247 s each on 16 vCPUs (AMD EPYC, Intel Xeon).", "r²SCAN+rVV10 single point of a slab in our DFT code, 5 runs (36 to 108 atoms): 47 to 240 s each on 16 vCPUs (AMD EPYC, Intel Xeon)."]}